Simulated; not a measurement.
{"formula": "Hf2Au", "space_group": "I4/mmm", "property": "relaxed structure and ground state", "method": {"name": "OFR2", "program": "VASP 6.6.1", "in_general": "The crystal is relaxed with density functional theory in VASP, a plane-wave PAW code, using OFR2, a meta-GGA functional that takes the density's Laplacian in place of the orbitals' kinetic energy, with spin. DFT starts from a learned potential's guess (PET-MAD or PET-OMat) where that lies near the starting structure, and from the starting structure too where the guess goes far. A few collinear magnetic orders are tried wherever a moment survives, and the relaxation keeps the starting symmetry unless such an order lowers it. All this is at 0 K, for perfectly ordered crystals, without zero-point energy, spin–orbit coupling, a Hubbard U or long-range dispersion forces. VASP gives the energies, forces and stresses, and our own optimiser moves the atoms and the cell, with the stress corrected for the finite cutoff. In our tests 14 of 17 magnets with up to four atoms gave a result, for 4 to 38 core-hours each, and most larger ones hadn't after three hours on 16 CPUs. Its stress missed its energy's slope by enough to move the volumes of elemental H, Mn and Fe by 4 to 5%, and its forces on Zr were noisy by up to 0.08 eV/Å. Two elements that it doesn't take here converged in it to energies that seem too low by over 0.1 eV per atom, and a compound could do the same.", "caveats": ["In our tests this functional took one or more elements, which it isn't run on, to energies that seem too low by over 0.1 eV per atom. A compound could do the same."]}, "values": {"volume_Å3_per_atom": 19.89, "density_g_per_cm3": 15.42, "formation_energy_eV_per_atom": -0.444, "band_gap_eV": 0.0, "magnetic_order": "none"}, "structure": {"cell": {"a": 3.21, "c": 11.581}, "sites": [["Hf", "4e", 0, 0, 0.3381], ["Au", "2a", 0, 0, 0]], "relaxed_in": "OFR2", "starting_structure": "a measured one from the Crystallography Open Database", "before_relaxation": {"space_group": "I4/mmm", "cell": {"a": 3.231, "c": 11.606}, "sites": [["Hf", "4e", 0, 0, 0.34], ["Au", "2a", 0, 0, 0]]}}, "measured": ["Measured at an unlisted temperature: a = 3.231 Å and c = 11.606 Å (Transactions of the Metallurgical Society of AIME 224, 195, 1962; COD 1510176). The relaxed volume is 1.5% smaller. In the measured cell, the relaxed fractional coordinates put every atom within 0.03 Å of its measured place."], "notes_on_the_results": {"notes": ["Relaxed Hf₂Au: space group I4/mmm, 3 atoms in the primitive cell, 19.89 Å³ per atom, 15.42 g/cm³", "Neighbours: Hf has 4 Au at 2.94 Å and 9 Hf (4 at 3.05, 4 at 3.21 and 1 at 3.75 Å). Au has 8 Hf at 2.94 Å and 4 Au at 3.21 Å [cuboctahedron].", "Formation energy: −0.444 eV per atom, from hcp Hf (space group P6_3/mmc) and fcc Au (space group Fm-3m).", "Magnetism: no moments. No lower state came from starting with parallel spins.", "Band gap (OFR2): none, so it is a metal. The density of states at the Fermi level, averaged over about 0.1 eV, is 0.34 per eV per atom."]}, "run_times": {"this_calculation": ["VASP, OFR2 single point, 3 runs (3 atoms, light settings): from 40 s (400 k-points) to 63 s (400 k-points, spin-polarised) on 4 vCPUs, summing to 2.5 min.", "The learned potential PET-OMat, finite-difference Hessian to precondition DFT's relaxation, 2 runs (3 atoms): 13 to 14 s each on 4 vCPUs.", "VASP, OFR2 relaxation (3 atoms, 400 k-points, 3 steps): 3.4 min on 4 vCPUs (AMD EPYC).", "VASP, OFR2 relaxation (3 atoms, 1,944 k-points, 4 steps): 4.0 min on 16 vCPUs (AMD EPYC).", "VASP, OFR2 single point with band energies (3 atoms, 800 k-points, bands at 172 k-points): 94 s on 16 vCPUs (AMD EPYC).", "Together these used 1.9 vCPU-hours."]}}